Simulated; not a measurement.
{"film": "amorphous In–Zn oxide (In:Zn = 1:3)", "defect": "an oxygen vacancy", "method": "Plane-wave PAW DFT in VASP 6.6.1, with the potentials In_d, Ga_d_GW, Zn, O and H, at 450 eV, in a periodic amorphous cell of about 72 metal atoms, made self-consistent at the one k-point (¼, ¼, ¼). Each run begins with a rough one in PBEsol, which in a charged cell gives a BRMIX warning, as it starts from neutral atoms. Every run is a single point at a structure that r²SCAN relaxed in our DFT code, in a cell that a learned potential had quenched. A defect's structure is a minimum from a search about one site. It needn't be the lowest there, nor its charge the stable one. The cell has one defect for about 100 O, and a uniform background cancels any charge. Its O are matched to the perfect film's by the least movement, which also names any vacant site, and a distance from the defect is from the nearest of that site and its H. r²SCAN and LAK are meta-GGAs, and HSE06 is a screened hybrid. A quadrupole coupling, as NMR sees it, is C_Q = eQV_zz/h, where V_zz is the largest principal value in size of the electric field gradient at the nucleus, with the atoms at rest and no spin. η is that tensor's asymmetry, from 0 to 1, and near 1 the sign of C_Q means little. Q is 2.85783 for ²H, −25.58 for ¹⁷O, 772 for ¹¹⁵In, 107 for ⁷¹Ga and 122 for ⁶⁷Zn, in mb (Pyykkö, Mol. Phys. 116, 1328, 2018), the last good to 8%. The cores are frozen, so their polarisation is left out. The atoms described are any H, any hydroxyl's O, the nearest metal to any H on metal and, where electrons are trapped, the nearby metal or pair of metals whose spheres gain most s electrons in r²SCAN. Beside an H, those must also match the metals that hold the electrons in our DFT code. If that leaves no O or no metal, the most changed one is added, which is that within 4 Å whose 1s level the defect moves most, up or down. In, Ga and Zn count as bonded to O within 2.65, 2.35 and 2.5 Å, and to H within 2.45, 2.2 and 2.25, and H to O within 1.3.", "film's_making": "The film is modelled by 7 cubic, periodic and stoichiometric cells of 153 atoms, with no surface and no hydrogen of their own. A learned potential cooled each from a melt, at 30 K/ps from 1,900 to 700 K, at no pressure. Most compositions were cooled more slowly, but those like this one then tend to crystallise. 3 more of this film's cells were dropped for beginning to crystallise. r²SCAN relaxed the cells to zero pressure, though a cube keeps a shear stress of about 1 GPa, and aged them: it put a vacancy (neutral, and +2) or a proton at each O, or a hydride beside each metal atom, relaxed, undid that and relaxed again, and kept any form that was over 0.04 eV lower with no O–O or metal–metal bond. A wider search can still find lower ones. A sputtered or ALD film isn't made so, and its structure may differ.", "known_errors": "Against PySCF's r²SCAN with all electrons in 11 small molecules, the gradients at In, Ga and Zn were on average 10 to 12% too small with the usual potentials, and 2 to 4% with semicore ones, which free the next s and p shells. With either they were about 4% too small at O, and 3% too large at H. In four cells of amorphous InGaZnO₄, semicore potentials raised In's by 10%, Ga's by 9% and Zn's by 4%. No value here is corrected for that. In five defects' cells with the usual potentials, a cutoff of 600 eV or four k-points moved an element's in r²SCAN by under 1% on average. No larger cell was tried, and no second code has repeated a film.", "lab_check": "Against seven measured couplings of Zn, Ga and O in crystalline oxides and hydroxides, r²SCAN's median miss was 20%, which misses our bar of 15%, LAK's 20% and HSE06's 18%. r²SCAN's were 20 to 26% too small at three Ga, 43% at the one Zn, and up to 17% too large at three O. With semicore potentials, which we tried afterwards, its median miss was 18%. We found none at In or H, or in a film.", "series": "Quadrupole couplings: oxygen vacancies in amorphous In–Zn oxide (In:Zn = 1:3)", "cell": {"name": "cell 6, site 74", "atoms_with_no_defect": "In18 Zn54 O81", "side_Å": 12.46, "film's_density_g/cm³": 6.03}, "charge": "0", "metals_about_the_vacant_site_in_the_perfect_film": "In2Zn2", "atoms_within_4_Å_of_the_defect_or_described_below,_by_their_numbers_in_this_cell,_xyz_in_Å": "the vacant site: 0.00 0.00 0.00; Zn 45: -0.14 0.99 1.49; In 9: 0.56 -2.10 0.17; In 12: -2.18 -0.39 0.32; Zn 68: 2.12 0.64 -0.98; O 138: 2.49 -0.76 0.27; O 123: -2.24 -0.07 -1.81; O 104: -2.07 1.09 1.85; O 92: -1.72 -2.42 0.69; Zn 51: 2.14 -0.52 2.20; O 150: 0.51 -2.45 -1.89; O 127: 0.85 -2.06 2.29; Zn 65: -1.07 -1.46 -2.63; O 121: 0.55 2.81 1.45; O 133: 0.81 0.57 3.25; Zn 48: -1.99 1.65 -2.61; O 84: 2.15 0.92 -2.85; O 78: 2.87 2.41 -0.70", "about_this_form": ["In r²SCAN this form's highest filled level lies over the conduction edge or within 0.3 eV of it, so in a larger cell the band may take its electrons.", "Zn 68 gains under 0.2 e of Bader charge in our DFT code's r²SCAN, or a tenth of the two trapped electrons, so it isn't counted as sharing them."], "nuclei": [{"nucleus": "¹⁷O of atom 138", "is": "the most changed O within 4 Å", "neighbours_(and_how_many_O_each_metal_has)": "Zn at 1.91 Å (3 O), Zn at 1.98 Å (4 O), Zn at 2.10 Å (4 O), In at 2.36 Å (5 O)", "from_the_defect_Å": 2.61, "in_the_perfect_film": "Zn at 1.96 Å (4 O), Zn at 2.00 Å (4 O), Zn at 2.01 Å (4 O), In at 2.37 Å (6 O)", "moved_from_there_Å": 0.14, "in_the_perfect_film_in_r²SCAN": {"C_Q_MHz": -1.89, "η": 0.57}, "C_Q_MHz": {"r²SCAN": -2.07, "LAK": -2.04, "HSE06": -2.17}, "η": {"r²SCAN": 0.57, "LAK": 0.45, "HSE06": 0.56}}, {"nucleus": "⁶⁷Zn of atom 68", "is": "a metal that gains s electrons but holds little of the trapped ones", "neighbours": "O at 1.88, 1.91 and 1.94 Å; nearest metal Zn at 2.80 Å", "from_the_defect_Å": 2.42, "in_the_perfect_film": "O at 1.96, 2.00, 2.01 and 2.04 Å; nearest metal Zn at 3.03 Å", "moved_from_there_Å": 0.38, "s_electrons_gained_in_r²SCAN": 0.06, "in_the_perfect_film_in_r²SCAN": {"C_Q_MHz": -18.5, "η": 0.74}, "C_Q_MHz": {"r²SCAN": 45.5, "LAK": 45.9, "HSE06": 46.2}, "η": {"r²SCAN": 0.45, "LAK": 0.45, "HSE06": 0.5}}, {"nucleus": "¹¹⁵In of atom 9", "is": "a metal with a share of the trapped electrons", "neighbours": "O at 2.10, 2.13, 2.26, 2.36 and 2.36 Å; nearest metal Zn at 3.00 Å", "from_the_defect_Å": 2.18, "in_the_perfect_film": "O at 2.10, 2.13, 2.20, 2.25, 2.34 and 2.37 Å; nearest metal Zn at 2.99 Å", "moved_from_there_Å": 0.04, "s_electrons_gained_in_r²SCAN": 0.05, "in_the_perfect_film_in_r²SCAN": {"C_Q_MHz": 239, "η": 0.93}, "C_Q_MHz": {"r²SCAN": -295, "LAK": -289, "HSE06": -307}, "η": {"r²SCAN": 0.54, "LAK": 0.55, "HSE06": 0.56}}], "other_atoms_within_4_Å": {"columns": "the atom (and its neighbours), its distance from the defect in Å, C_Q in MHz in the perfect film in r²SCAN, the same here in r²SCAN, LAK and HSE06, and η here in r²SCAN", "rows": ["Zn 45 (3 O, was 4 O) 1.79 -12.0 -13.5 -13.3 -13.5 0.73", "In 12 (4 O, was 5 O) 2.23 92 125 125 132 0.54", "O 123 (InZn3) 2.88 1.73 1.58 1.49 1.70 0.61", "O 104 (InZn3) 2.98 -2.15 -2.59 -2.31 -2.55 0.48", "O 92 (In4) 3.05 1.97 2.14 1.95 2.22 0.37", "Zn 51 (4 O) 3.11 -20.5 -17.7 -18.0 -18.5 0.74", "O 150 (In2Zn2) 3.14 3.58 3.73 3.45 3.86 0.83", "O 127 (InZn3) 3.19 1.93 -1.93 -1.82 -2.04 0.99", "Zn 65 (4 O) 3.19 25.0 24.1 24.6 24.3 0.26", "O 121 (Zn4) 3.21 1.93 2.31 2.18 2.38 0.73", "O 133 (Zn4) 3.40 -2.43 -2.64 -2.54 -2.66 0.52", "Zn 48 (4 O) 3.67 -19.0 -19.1 -19.4 -20.3 0.31", "O 84 (InZn3) 3.69 -2.46 -2.60 -2.45 -2.70 0.67", "O 78 (Zn4) 3.81 -1.49 -1.81 -1.77 -1.86 0.45"]}, "run_times": ["r²SCAN ground state, with core levels and field gradients, in VASP, 2 runs (152 to 153 atoms): 527 to 536 s each on 16 vCPUs (AMD EPYC, Intel Xeon).", "LAK ground state, with core levels and field gradients, in VASP (152 atoms): 553 s on 16 vCPUs (Intel Xeon).", "HSE06 ground state, with core levels and field gradients, in VASP (152 atoms): 3,086 s on 16 vCPUs (AMD EPYC)."]}